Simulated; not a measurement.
{"formula": "Bi4GeS7", "space_group": "Cm", "property": "surface energy and band edges", "of": {"face": "(0 0 1)", "terminations": ["S, with Bi at 0.70 Å beneath it as cut", "S, with Bi at 0.84 Å beneath it as cut"]}, "method": {"name": "r²SCAN+rVV10 on a slab", "program": "dft"}, "notes": ["The cut breaks 3.9 Bi–S (2.98 Å) bonds per nm², besides 7.8 Bi–S (3.32 Å) contacts, for the two new faces together.", "The slab's two sides differ, so its energy and stress are their means, and any pair of numbers is in the order of the terminations.", "The slab is bare and stoichiometric. A learned potential (PET-OMat) chose its cut.", "The values leave out spin–orbit coupling.", "The remaining notes are on the crystal's structure and ground state.", "The ground state's two gaps alone don't show whether spin–orbit coupling has inverted the bands.", "Without spin–orbit coupling, the gap in r²SCAN+rVV10 of a compound of Pb, Bi or Po can be far wider than the real one, as it is in PbTe and Bi₂Te₃.", "With spin–orbit coupling a gap in r²SCAN+rVV10 is usually too narrow, unless the bands are inverted, so it needn't be nearer the real one than the gap without."], "caution": "Some of these results are doubtful; see the notes after them.", "structure": {"cell": {"a": 12.954, "b": 3.948, "c": 11.982, "beta": 105.05}, "sites": [["Bi", "2a", 0, 0, 0], ["Bi", "2a", 0.1419, 0, 0.426], ["Bi", "2a", 0.3061, 0, 0.1527], ["Bi", "2a", 0.6611, 0, 0.7484], ["Ge", "2a", 0.8962, 0, 0.5712], ["S", "2a", 0.0243, 0, 0.7722], ["S", "2a", 0.2789, 0, 0.6389], ["S", "2a", 0.3456, 0, 0.9436], ["S", "2a", 0.5272, 0, 0.5316], ["S", "2a", 0.662, 0, 0.0276], ["S", "2a", 0.7525, 0, 0.3532], ["S", "2a", 0.9615, 0, 0.2131]], "relaxed_in": "r²SCAN+rVV10", "starting_structure": "a calculated one from the Alexandria database", "slab": {"atoms": 24, "thickness_A": 23.1, "surface_cell": {"a": 3.95, "b": 6.77, "gamma": 106.9}}}, "values": {"mean_surface_energy_J_per_m2": null, "ionisation_energy_eV": null, "electron_affinity_eV": null}, "ground_state": {"method": "r²SCAN+rVV10", "program": "dft", "energy_above_hull_meV_per_atom": 49, "magnetic_order": "none"}, "notes_on_the_results": {"notes": ["As cut, the slab has an electric field inside, from a polar cut or from charge that passes between its sides, and it wasn't relaxed. Another termination of this face needn't have one. Such a field tilts a slab's levels, and makes its energy depend on its thickness. So its figures are unreliable, and none is given as a value.", "The remaining notes are on the crystal's structure and ground state.", "The crystal's relaxation moved far from the starting structure.", "The crystal's strongest bonds, judged by their lengths, formed layers before its relaxation, and now form a three-dimensional network."], "on_the_method": {"known_error": "None applies, since it gives no value."}}, "run_times": {"this_property": ["The learned potential PET-OMat, first guess at the structure, which DFT may not use (12 atoms): 14 s on 4 vCPUs (AMD EPYC).", "The learned potential PET-OMat, screening and relaxations of candidate slabs, 6 runs (at most 128 atoms): from 57 s (1 face) to 3.8 min (14 faces) on 16 vCPUs, summing to 10 min.", "r²SCAN+rVV10 single point, 36 runs: from 9 s (24 atoms, 21 k-points) to 6.9 min (120 atoms, 28 k-points, cell with vacuum) on 16 vCPUs (AMD EPYC), summing to 49 min.", "r²SCAN+rVV10 single point, 5 runs (12 atoms): from 15 s (48 k-points) to 18 s (60 k-points) on 4 vCPUs (AMD EPYC), summing to 83 s.", "r²SCAN+rVV10 relaxation in a fixed cell, 6 runs (cell with vacuum): from 64 s (36 atoms, 5 k-points, 14 steps) to 12 min (120 atoms, 6 k-points, 16 steps) on 16 vCPUs (AMD EPYC), summing to 21 min.", "r²SCAN+rVV10 single point with band energies, 3 runs (cell with vacuum): from 1.7 min (60 atoms, 16 k-points, bands at 16 k-points) to 5.0 min (120 atoms, 8 k-points, bands at 11 k-points) on 16 vCPUs (AMD EPYC), summing to 11 min.", "r²SCAN+rVV10 single point with band energies, 2 runs (12 atoms, bands at 1 k-point): 11 s (36 k-points) and 17 s (81 k-points) on 4 vCPUs (AMD EPYC).", "HSE06 single point with band energies (12 atoms, 81 k-points, bands at 6 k-points): 59 s on 16 vCPUs (AMD EPYC).", "HSE06 single point (72 atoms, 4 k-points, cell with vacuum): 7.5 min on 16 vCPUs (AMD EPYC).", "Together these used 26 vCPU-hours.", "These runs were for 10 cuts of its faces together."]}}